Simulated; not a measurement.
{"formula": "RbTlF4", "space_group": "Pbcm", "property": "Bader charges", "method": {"name": "r²SCAN, with Bader's analysis of the density", "program": "our DFT code", "known_error": "In our tests on over 100 crystals, our DFT code's and VASP's mean charges of an element differed by 0.01 e in the median, and by about 0.3 e at most, in perchlorates, where our DFT code's match a calculation with all the electrons."}, "notes": ["A Bader charge is not an oxidation state: in a salt it's usually smaller, and in an alloy it also counts how the atoms share the space.", "Our own script averages the atoms' charges, and gives any maximum of the density on a bond between two like atoms of a non-metal or metalloid to those atoms.", "The values leave out spin–orbit coupling.", "The remaining notes are on the crystal's structure and ground state.", "The crystal's relaxation began in space group Pca2_1 with 24 atoms in the primitive cell, and ended within 0.03 Å of the higher symmetry of space group Pbcm.", "The gap of a halide in r²SCAN is typically 25 to 35% too narrow, by our tests."], "caution": "The crystal's structure or ground state is in some doubt; see the notes after the results.", "structure": {"cell": {"a": 6.226, "b": 8.295, "c": 8.429}, "sites": [["Rb", "4d", 0.4841, 0.1892, 0.25], ["Tl", "4a", 0, 0, 0], ["F", "4c", 0.1417, 0.25, 0], ["F", "4d", 0.1132, 0.5258, 0.25], ["F", "8e", 0.3017, 0.5772, 0.5671]], "relaxed_in": "r²SCAN", "starting_structure": "a calculated one from the Materials Project"}, "values": {"mean_charges_e": {"Rb": 0.92, "Tl": 1.93, "F": -0.71}, "mean_basin_volumes_Å3": {"Rb": 26.1, "Tl": 15.5, "F": 16.7}}, "ground_state": {"method": "r²SCAN", "program": "our DFT code", "energy_above_hull_meV_per_atom": 0, "magnetic_order": "none"}, "notes_on_the_results": {"notes": ["The remaining notes are on the crystal's structure and ground state.", "Learned potentials relaxed some other structures of this formula and put them higher, and DFT didn't calculate them, so one may still be lower."]}, "run_times": {"this_property": ["Our DFT code, r²SCAN single point with Bader charges (24 atoms, 96 k-points): 16 s on 16 vCPUs (AMD EPYC)."]}}